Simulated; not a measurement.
{"formula": "Li3AlN2", "space_group": "Ia-3", "property": "spin–orbit splittings at the band edges", "method": {"name": "r²SCAN with spin–orbit coupling", "program": "dft", "known_error": "In our tests on 11 semiconductors with no atom heavier than tellurium, r²SCAN's split-off energies were typically 5% under the measured ones (in Carrier and Wei, arXiv:cond-mat/0403409), while its gaps are usually too narrow, and its spin splittings have had only one test against measurement (Sakano et al., arXiv:1205.3005)."}, "notes": ["The bands, and so the gap, were made self-consistent with spin–orbit coupling, with no atom moved.", "The crystal has an inversion, which with time reversal keeps every level twofold, so no band's spins are split.", "The remaining notes are on the crystal's structure and ground state.", "The gap in r²SCAN is typically 20 to 30% too narrow, by our tests."], "values": {"r²SCAN_gap_without_the_coupling_eV": 3.57, "r²SCAN_gap_with_the_coupling_eV": 3.57, "valence_top_at": "Γ", "conduction_bottom_at": "Γ", "valence_split_off_energy_eV": 0.016, "valence_spin_splitting_meV": 0, "valence_spin_splitting_coefficient_α_eV_Å": 0, "conduction_spin_splitting_meV": 0, "conduction_spin_splitting_coefficient_α_eV_Å": 0}, "measured": ["Measured: band gap 4.4 eV (direct)."], "structure": {"cell": {"a": 9.425}, "sites": [["Li", "48e", 0.1112, 0.1515, 0.3757], ["Al", "16c", 0.1154, 0.1154, 0.1154], ["N", "8a", 0, 0, 0], ["N", "24d", 0.217, 0, 0.25]], "relaxed_in": "r²SCAN", "starting_structure": "a measured one from the Crystallography Open Database"}, "ground_state": {"method": "r²SCAN", "program": "dft", "energy_above_hull_meV_per_atom": 0, "magnetic_order": "none"}, "notes_on_the_results": {"notes": ["Without the coupling, the valence edge at Γ is a threefold level. With it, the edge there is fourfold, counting spins, and a twofold level lies 16 meV lower, which is the split-off energy.", "Without the coupling, the conduction edge isn't a threefold level that lies clear of the other bands, so it gets no split-off energy."]}, "run_times": {"this_property": ["r²SCAN+SOC single point with band energies (48 atoms, 3×3×3 k-mesh, with a search for the band edges over many further k-points): 15 s on 16 vCPUs (AMD EPYC)."]}}